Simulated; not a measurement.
{"formula": "LiMg2ScSe4", "space_group": "P2/m", "property": "effective masses", "method": {"name": "r²SCAN without spin–orbit coupling or phonons, as the bare bands' conductivity masses, averaged over each edge's carriers at 300 K", "program": "The DFT code and BoltzTraP2 26.3.1", "known_error": "In our tests against HSE06 with spin–orbit coupling, r²SCAN's mean masses were 8% off for the electrons of 12 semiconductors and 13% off for the holes of nine, which were mostly too light."}, "notes": ["A carrier's mass is the harmonic mean over directions.", "The distance to the next band is the least at one k-point, among the states within 0.1 eV of the edge.", "The remaining notes are on the crystal's structure and ground state.", "The gap in r²SCAN is typically 20 to 30% too narrow, by our tests."], "structure": {"cell": {"a": 6.647, "b": 3.882, "c": 6.667, "beta": 108.44}, "sites": [["Li", "1a", 0, 0, 0], ["Mg", "1e", 0.5, 0.5, 0], ["Mg", "1g", 0.5, 0, 0.5], ["Sc", "1f", 0, 0.5, 0.5], ["Se", "2m", 0.2455, 0, 0.7486], ["Se", "2n", 0.255, 0.5, 0.2565]], "relaxed_in": "r²SCAN", "starting_structure": "a calculated one from the Alexandria database"}, "values": {"electron_mass_mₑ": 0.7, "electron_masses_by_direction_mₑ": {"along b": 0.42, "along [101]": 0.55, "along [10−1]": 10}, "electron_density_of_states_mass_mₑ": 1.1, "effective_density_of_conduction_states_at_300_K_per_cm3": 3e+19, "conduction_bottom_at": "Γ", "distance_to_the_next_conduction_band_eV": 1.08, "hole_mass_mₑ": 0.79, "hole_masses_by_direction_mₑ": {"at 8° from the normal to the bc plane": 0.66, "along b": 0.86, "at 8° from c": 0.9}, "hole_density_of_states_mass_mₑ": 1.5, "effective_density_of_valence_states_at_300_K_per_cm3": 4.5e+19, "valence_top_at": "Γ", "distance_to_the_next_valence_band_eV": 0.0}, "ground_state": {"method": "r²SCAN", "program": "dft", "energy_above_hull_meV_per_atom": 42, "magnetic_order": "none"}, "run_times": {"this_property": ["r²SCAN single point with band energies (8 atoms, 54 k-points, bands at 99 k-points): 25 s on 4 vCPUs (Intel Xeon).", "r²SCAN single point with band energies, 4 runs (8 atoms, 54 k-points): from 7 s (bands at 260 k-points) to 11 s (bands at 320 k-points) on 16 vCPUs (Intel Xeon), summing to 36 s.", "BoltzTraP2, band interpolation and Boltzmann transport (8 atoms, 6 bands, 616 irreducible k-points): 6 s on 4 vCPUs (Intel Xeon).", "Together these used 12 vCPU-minutes."]}}